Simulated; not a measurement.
{"formula": "B13N2", "space_group": "C2/m", "property": "relaxed structure and formation energy", "method": {"name": "r²SCAN", "program": "dft", "known_error": "On alloys and other crystals with few anions or none in our tests, it missed measured formation enthalpies by 0.05 eV per atom and volumes by 1.5% on average. Its competing phases and elements may have used one too. Put on one zero, their energies agreed within 0.13 meV per atom in nine of ten, but about one magnetic run in fifty ended in another state."}, "notes": ["A learned potential took the relaxation's first steps, and DFT finished it. No distortion of lower symmetry was looked for, except any that an order of spins or orbitals brings, so the crystal may be unstable against one.", "The hull is built from a list of measured and predicted phases of these elements, in the same method. Most of those were relaxed by a learned potential and then loosely by DFT, which in a few left the potential's cell as it was.", "The states at the Fermi level are averaged over about 0.1 eV.", "A label such as B1 counts that element's sites, in the structure's order.", "The formation energy is relative to α-rhombohedral B and N₂ molecules.", "r²SCAN can give a metal moments that are too large, or that the real one lacks, and can choose the wrong order."], "caution": "Some of these results are doubtful; see the notes after them.", "structure": {"cell": {"a": 8.856, "b": 5.451, "c": 9.544, "beta": 112.26}, "sites": [["B", "4i", 0.033, 0, 0.3386], ["B", "4i", 0.1696, 0, 0.6678], ["B", "4i", 0.2585, 0, 0.3019], ["B", "4i", 0.3317, 0, 0.8357], ["B", "4i", 0.4622, 0, 0.1577], ["B", "8j", 0.0363, 0.2607, 0.6], ["B", "8j", 0.0408, 0.2388, 0.0997], ["B", "8j", 0.1683, 0.3338, 0.0017], ["B", "8j", 0.1699, 0.1677, 0.5054], ["N", "4i", 0.0859, 0, 0.1988], ["N", "4i", 0.4229, 0, 0.3025]], "relaxed_in": "r²SCAN", "before_relaxation": {"source": "a calculated one from the Materials Project", "space_group": "R-3m", "cell": {"a": 5.491, "c": 12.411}, "sites": [["B", "3a", 0, 0, 0], ["B", "18h", 0.1088, 0.8912, 0.3866], ["B", "18h", 0.1612, 0.8388, 0.1421], ["N", "6c", 0, 0, 0.1151]]}}, "values": {"formation_energy_eV_per_atom": -0.264, "energy_above_hull_meV_per_atom": 103, "cohesive_energy_eV_per_atom": 6.27, "band_gap_eV": 0.0, "states_at_fermi_level_per_eV_per_atom": 0.05, "unenhanced_sommerfeld_coefficient_mJ_per_K2_per_mol_of_atoms": 0.11, "density_g_per_cm3": 2.63, "volume_Å3_per_atom": 7.11, "magnetic_order": "antiferromagnetic", "kind_of_order_is_decided_in_this_method": false, "net_moment_μB_per_formula_unit": 0.0, "dimensions_of_bonding": 3, "is_polar": false, "nearest_neighbours_Å": {"B–N": 1.45, "B–B": 1.7}, "neighbours": {"B1, B5, B6 and B7": "1 N at 1.55 to 1.57 Å and 5 B at 1.74 to 1.84 Å", "B2, B4, B8 and B9": "6 B at 1.70 to 1.84 Å", "B3": "2 N at 1.45 and 1.47 Å (142° apart)", "N1 and N2": "4 B at 1.45 to 1.57 Å"}, "lowest_mixture_of_other_formulas": [{"formula": "B", "share_of_atoms": 0.733}, {"formula": "BN", "space_group": "P6_3/mmc", "share_of_atoms": 0.267, "formation_energy_eV_per_atom": -1.379, "structure_is_from": "the Materials Project"}], "energy_above_that_mixture_meV_per_atom": 103}, "measured": ["The measured bulk modulus is 205 GPa, at room temperature, by x-ray diffraction under pressure, on a powder, for the crystal whose published structure has space group R-3m (Cherednichenko and Solozhenko, arXiv:1709.01104, 2017).", "Measured on B13N2 (R-3m): density 2.666 g/cm³.", "Measured on B13N2 (R-3m): volume 7.00 Å³/atom (297 K, diffraction)."], "notes_on_the_results": {"notes": ["The crystal's relaxation began in space group R-3m with 15 atoms in the primitive cell, and didn't keep that symmetry.", "Another structure of this formula, one from the Materials Project in space group R-3m, lies 36 meV per atom above the crystal.", "The magnetic order is undecided, since the lowest states are too close to rank with confidence.", "Against the structure on which the magnetic orders were first compared, the lowest one's relaxation strains the crystal by up to 1.4% and shifts atoms by up to 0.47 Å.", "Its Fermi level lies about 1.6 eV above a gap of about 1.3 eV, with 4 electrons between them for every 60 atoms."]}, "run_times": {"relaxation_and_ground_state": ["r²SCAN single point, 7 runs: from 4 s (15 atoms, 108 k-points, spin-polarised) to 16 s (15 atoms, 400 k-points, spin-polarised, light settings) on 4 vCPUs (Intel Xeon), summing to 62 s.", "r²SCAN single point, 6 runs (spin-polarised): from 6 s (30 atoms, 200 k-points, light settings) to 36 s (60 atoms, 225 k-points) on 16 vCPUs, summing to 1.7 min.", "r²SCAN single point, 2 runs (spin-polarised): 3 s (30 atoms, 216 k-points, light settings) and 5 s (60 atoms, 225 k-points) on one H100 GPU.", "r²SCAN relaxation, 3 runs (spin-polarised): from 6 s (15 atoms, 7×7×7 k-mesh, 6 steps) to 87 s (60 atoms, 225 k-points, 5 steps) on 16 vCPUs, summing to 2.9 min.", "r²SCAN relaxation (30 atoms, 192 k-points, spin-polarised, 7 steps): 4 s on one H100 GPU.", "r²SCAN single point with band energies (60 atoms, 225 k-points, bands at 146 k-points, spin-polarised): 2.0 min on 16 vCPUs (AMD EPYC).", "Together these used 1.8 vCPU-hours and 12 s of an H100."]}}